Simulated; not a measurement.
{"formula": "NiCr2Te4", "space_group": "Fd-3m", "property": "plasma frequency and Fermi velocity", "method": {"name": "r²SCAN", "program": "The DFT code and BoltzTraP2 26.3.1", "known_error": "In our tests on 28 metals, its plasma frequencies missed the measured ones by 13% in the median and were mostly too high, most of all in the magnets Fe and FeSn, at 1.7 and 2.6 times the measured."}, "notes": ["BoltzTraP2 interpolated the bands from 364 irreducible k-points. The sums over the Fermi surface are at 300 K, without spin–orbit coupling. The plasma frequency is Drude's, unscreened. All electrons are taken to have one mean free path λ, which isn't calculated. Correlations that make electrons heavier are left out.", "These are the figures of the magnetic order that is given, and can change much with that order.", "The remaining notes are on the crystal's structure and ground state.", "r²SCAN can give a metal moments that are too large, or that the real one lacks, and can choose the wrong order."], "values": {"plasma_frequency_eV": 2.64, "rms_fermi_velocity_1e5_m_per_s": 3.08, "resistivity_times_mean_free_path_1e-16_ohm_m2": 27.2, "spin_polarisation_of_current_percent": -36}, "structure": {"origin_choice": 2, "cell": {"a": 11.088}, "sites": [["Ni", "8a", 0.125, 0.125, 0.125], ["Cr", "16d", 0.5, 0.5, 0.5], ["Te", "32e", 0.2539, 0.2539, 0.2539]], "relaxed_in": "r²SCAN", "starting_structure": "a calculated one, made by putting other elements into a structure from the Materials Project or the Crystallography Open Database and relaxing it with the learned potential PET-OMat"}, "ground_state": {"method": "r²SCAN", "program": "dft", "energy_above_hull_meV_per_atom": 32, "magnetic_order": "ferrimagnetic"}, "notes_on_the_results": {"notes": ["The mean plasma frequency is 1.50 eV for the majority spin and 2.18 eV for the minority spin, which add in squares. In these sums the two spins have 0.54 and 0.15 states per eV and atom, with root-mean-square velocities of 1.97 and 5.43 × 10⁵ m/s. With one relaxation time, the current's spin polarisation is 36%, in favour of the minority spin."]}, "run_times": {"this_property": ["r²SCAN single point with band energies, 9 runs (14 atoms, 7×7×7 k-mesh, spin-polarised): from 16 s (bands at 16 k-points) to 62 s (bands at 320 k-points) on 16 vCPUs (AMD EPYC), summing to 6.6 min.", "BoltzTraP2, band interpolation and Boltzmann transport, 5 runs (14 atoms, 12 bands): from 5 s (16 irreducible k-points) to 9 s (364 irreducible k-points) on 4 vCPUs (Intel Xeon), summing to 31 s.", "Together these used 1.8 vCPU-hours."]}}